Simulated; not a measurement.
{"formula": "TbRh3B", "space_group": "Pm-3m", "property": "Bader charges", "method": {"name": "r²SCAN, with Bader's analysis of the density", "program": "our DFT code", "known_error": "In our tests on ten compounds of lanthanides with 4f in the core, our DFT code's charge on the lanthanide was 0.03 to 0.08 e higher than VASP's, and no other element's differed by more."}, "notes": ["A Bader charge is not an oxidation state: in a salt it's usually smaller, and in an alloy it also counts how the atoms share the space.", "Our own script averages the atoms' charges, and gives any maximum of the density on a bond between two like atoms of a non-metal or metalloid to those atoms.", "Electrons between the atoms, as in an electride, count as an atom's unless the density has a maximum there.", "The remaining notes are on the crystal's structure and ground state.", "Tb is calculated as trivalent, with its 4f electrons held in the core, so their moment and levels are left out. Its PAW file is pslibrary's, regenerated with an added f projector that was set by agreement with VASP."], "caution": "The crystal's structure or ground state is in some doubt; see the notes after the results.", "structure": {"cell": {"a": 4.175}, "sites": [["Tb", "1a", 0, 0, 0], ["Rh", "3c", 0, 0.5, 0.5], ["B", "1b", 0.5, 0.5, 0.5]], "relaxed_in": "r²SCAN", "starting_structure": "a measured one from the Crystallography Open Database"}, "values": {"mean_charges_e": {"Tb": 1.63, "Rh": -0.52, "B": -0.07}, "mean_basin_volumes_Å3": {"Tb": 14.7, "Rh": 17.2, "B": 6.5}}, "ground_state": {"method": "r²SCAN", "program": "our DFT code", "energy_above_hull_meV_per_atom": 0, "magnetic_order_without_4f_moments": "ferromagnetic", "kind_of_order_is_decided_in_this_method": false}, "notes_on_the_results": {"notes": ["The remaining notes are on the crystal's structure and ground state.", "The magnetic order is undecided, since the lowest states are too close to rank with confidence. DFT often gives a metal weak moments, outside its 4f shells, that the real one lacks, so this one's may not be real."]}, "run_times": {"this_property": ["Our DFT code, r²SCAN single point with Bader charges (5 atoms, 1,372 k-points, spin-polarised): 34 s on 4 vCPUs (AMD EPYC)."]}}